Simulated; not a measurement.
{"formula": "C3H9Cl3MnN2O2", "space_group": "Pca2_1", "property": "orbital make-up of the electronic states", "method": {"name": "r²SCAN+U+rVV10 (U = 1.7 eV on Mn), with Löwdin's projections of the states", "program": "our DFT code", "known_error": "In our tests on eleven compounds of Cr to Ni, VASP's U, which acts on other orbitals than our DFT code's, gave the d states 1 to 9 points more of the valence edge, in one made the lowest empty state another band's, and moved the d states' centre up by up to 0.4 eV and the anion's p down by up to 0.6 in the five where those were compared, while another choice of orbitals often changes a share by 10 to 60% of itself."}, "notes": ["Our DFT code projects the states on free atoms' orbitals, made orthogonal by Löwdin's method, and our own script averages over energy, so counts and shares are approximate.", "A shell's centre is the mean energy of the middle 80% of its filled states, over all its element's atoms, and its marks are the means around their 10% and 90% points. Its count includes its share of the bonds, so a formally empty shell has one too.", "Energies are from the valence-band top, and states are counted down to −12 eV. A shell may have gaps between its marks, so its centre is a mean and needn't be a level. Weight in a distant band can pull a mark far out, and the centre too.", "The U lowers the filled states of the shell that it acts on and raises the empty ones, so these figures depend on its size.", "The shares of the highest filled and the lowest empty state are means over any states that are degenerate with them. Those within 0.3 eV can differ, since a flatter band nearby can outweigh that state.", "The rest of the states lies in shells that aren't named, such as most elements' outer s, or in no orbital, as between the atoms. Most metals' empty p shells aren't projected on, so their neighbours' counts and shares take in part of that weight.", "The remaining notes are on the crystal's structure and ground state.", "In our tests on oxides of divalent Mn or Ni, the gap in r²SCAN with a U was mostly too narrow, by up to 1.8 eV.", "r²SCAN+U+rVV10 can choose the wrong magnetic order, or give one to a crystal that really has none."], "caution": "Some of these results are doubtful; see the notes after them.", "values": {"filled_shells": {"N 2p": {"electrons_per_atom": 3.5, "centre_eV": -6.87, "lower_mark_eV": -11.5, "upper_mark_eV": -2.9}, "H 1s": {"electrons_per_atom": 0.5, "centre_eV": -7.58, "lower_mark_eV": -10.7, "upper_mark_eV": -5.4}, "Mn 3d": {"electrons_per_atom": 5.2, "centre_eV": -2.28, "lower_mark_eV": -4.1, "upper_mark_eV": -0.2}, "C 2p": {"electrons_per_atom": 2.7, "centre_eV": -5.7, "lower_mark_eV": -10.3, "upper_mark_eV": -1.2}, "O 2p": {"electrons_per_atom": 5.0, "centre_eV": -5.03, "lower_mark_eV": -8.3, "upper_mark_eV": -2.1}, "Cl 3p": {"electrons_per_atom": 5.7, "centre_eV": -2.06, "lower_mark_eV": -3.4, "upper_mark_eV": -1.0}}, "shares_within_0.3_eV_of_the_valence_band_top_percent": {"Cl 3p": 44, "Mn 3d": 44, "O 2p": 9, "the rest": 2}, "shares_within_0.3_eV_of_the_conduction_band_bottom_percent": {"C 2p": 55, "N 2p": 36, "H 1s": 1, "Mn 3d": 1, "the rest": 7}, "shares_of_the_highest_filled_state_percent": {"Mn 3d": 43, "Cl 3p": 43, "O 2p": 12, "the rest": 2}, "shares_of_the_lowest_empty_state_percent": {"C 2p": 54, "N 2p": 34, "H 1s": 1, "Mn 3d": 1, "the rest": 9}}, "structure": {"cell": {"a": 11.466, "b": 9.199, "c": 9.003}, "sites": [["N", "4a", 0.0391, 0.058, 0], ["N", "4a", 0.1176, 0.8587, 0.072], ["H", "4a", -0.017, 0.1304, 0.9508], ["H", "4a", 0.0331, 0.1485, 0.4317], ["H", "4a", 0.1264, 0.6643, 0.6477], ["H", "4a", 0.13, 0.7495, 0.0859], ["H", "4a", 0.1424, 0.3503, 0.5102], ["H", "4a", 0.1553, 0.2078, 0.1076], ["H", "4a", 0.1887, 0.6606, 0.8019], ["H", "4a", 0.2031, 0.3474, 0.354], ["H", "4a", 0.2571, 0.9491, 0.2025], ["Mn", "4a", 0.0023, 0.5176, 0.3266], ["C", "4a", 0.0312, 0.9141, 0.9917], ["C", "4a", 0.1326, 0.096, 0.0873], ["C", "4a", 0.1825, 0.9694, 0.133], ["O", "4a", 0.1119, 0.6608, 0.7548], ["O", "4a", 0.1268, 0.3528, 0.4031], ["Cl", "4a", 0.103, 0.5038, 0.0757], ["Cl", "4a", 0.1374, 0.2919, 0.7423], ["Cl", "4a", 0.1473, 0.7084, 0.4138]], "relaxed_in": "r²SCAN+U+rVV10 (U = 1.7 eV on Mn)", "starting_structure": "a measured one from the Crystallography Open Database"}, "ground_state": {"method": "r²SCAN+U+rVV10", "program": "our DFT code", "energy_above_hull_meV_per_atom": 128, "magnetic_order": "antiferromagnetic"}, "notes_on_the_results": {"notes": ["What a shell has below the lowest energy that is counted, as in the 2s bands of N, O and F, is left out, so its count can be short. That limit may run through a band here, so the marks and centres of N 2p, H 1s and C 2p may depend on it."]}, "run_times": {"this_property": ["Our DFT code, r²SCAN+U+rVV10 single point with density of states (80 atoms, 3×3×3 k-mesh, 180-point k-mesh for the density of states, spin-polarised): 12 min on 16 vCPUs (AMD EPYC)."]}}